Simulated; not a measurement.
{"material": "A free film of monoclinic (P2₁/c) ZrO2 with (-101) faces, 8 layers of cations thick, at its crystal's own lattice, with 1 × (O replaced by 2 Cl) on each face of the cell", "series": ["A free film of monoclinic (P2₁/c) ZrO2 with (-101) faces, 8 layers of cations thick, at its crystal's own lattice, with both faces ended alike. What changes is the ending.", "A free film of a compound in the phase monoclinic (P2₁/c) with (-101) faces, 8 layers of cations thick, at its crystal's own lattice, with 1 × (O replaced by 2 Cl) on each face of the cell. What changes is the compound.", "A free film of ZrO2 with faces that come from the fluorite cube's {110}, 8 layers of cations thick, at its crystal's own lattice, with 1 × (O replaced by 2 Cl) on each face of the cell. What changes is the phase and its face."], "method": "Plane-wave PAW DFT in VASP 6.6.1, with static nuclei and a 600 eV cutoff, on a neutral periodic film of Zr16O30Cl4 with 14 Å of vacuum and a dipole correction. It was cut from the crystal's r²SCAN+rVV10 structure (indexed on a cell of 5.130, 5.234 and 5.291 Å at 90.0°, 99.1° and 90.0°), with a face of 5.234 × 6.760 Å at 90.0°. Energies are on a 2×1 k-mesh that is shifted off Γ. Levels are on a 2×2 one with Γ, which can miss a band's edge, and so are HSE06's energies, as differences from r²SCAN+rVV10's. One-shot HSE06 is HSE06's energy and levels on r²SCAN+rVV10's orbitals, without self-consistency. There is no vibrational energy, substrate or electrode. The learned potential PET-MAD, with an electrostatic term of ours, relaxed 429 arrangements of a face on 1 cut of the crystal, with the inside held, and then 30 whole films. With its steps, r²SCAN+rVV10 relaxed 1 structure. No larger cell was searched, and no other phase unless the film fell into it. Every atom was free, with no symmetry. The other functionals' values are single points on that structure and on its crystal's. By our own marks, a film keeps its phase if at most a twentieth of its middle layers' bonds break, as few are new, and as vectors they lie within 0.42 Å of the crystal's on average. A bond that moves by over 1.2 Å counts as broken.", "known_errors": ["We have no measured energy for this sort of ending.", "The crystals' ionisation energies in HSE06, one-shot or self-consistent, against 9 from photoemission on oxides and GaN: 7% off on average (our mark is 10%), and 3 are too large in size; the changes between them are 71% off (mark 50%), and 24 of 27 go the right way. This missed our marks.", "A search with twice the effort, from another seed, found a lower form, by over 0.02 J/m², in 3 of 34 films with an ending or moved ions that keep their phase. The largest gain was 0.09 J/m², or 8% of their mean surface energy.", "The records give the forms so found, but a film with no such start may have missed as much.", "In PBEsol, Quantum ESPRESSO's energies for each area differ from VASP's by 1.1% on average, in 82 of our bare films.", "On average over the 319 of our bare ZrO2 films that had both, one-shot HSE06 differs from self-consistent HSE06 by 0.2% in the energy for each area, +0.05 eV (+0.6%) in the ionisation energy and +0.12 eV (+2.4%) in the gap."], "thickness_at_the_crystal's_density_nm": 1.59, "r²SCAN+rVV10_phase": "Of the 78 bonds that its middle has as cut, it has broken 0, and it has made 0 new. As vectors they lie 0.09 Å from the crystal's. The coordination there is 6.7. So it keeps its phase.", "energies": {"about": "The film's energy over that of its crystal and the gases, for the area of its two faces, so it's their mean. The cell takes up 4 HCl and gives off 2 H2O, as free molecules at 0 K.", "surface_energy_J_per_m2": {"r²SCAN+rVV10": 0.629, "r²SCAN": 0.476, "PBEsol": 0.451, "LDA": 0.585, "one-shot HSE06": 0.377, "spread_as_percent_of_the_main_value": 40}, "the_compound's_usual_phase": "monoclinic (P2₁/c)", "the_film's_energy_over_that_phase's_crystal_and_the_gases_meV_per_cation": {"r²SCAN+rVV10": 173.7, "r²SCAN": 131.5, "PBEsol": 124.4, "LDA": 161.4, "one-shot HSE06": 103.9}, "coverage": "2.83 × (O replaced by 2 Cl) per nm²", "energy_of_the_change_from_the_bare_film_eV": {"for": "each (O replaced by 2 Cl)", "r²SCAN+rVV10": -2.263, "r²SCAN": -2.184, "PBEsol": -1.967, "LDA": -2.058, "one-shot HSE06": -2.188, "methods_agree_on_the_sign": "yes"}}, "r²SCAN+rVV10_stress": {"about": "The film's stress beyond its crystal's, as the mean of its two faces. It's positive where a face would shrink, and x is along the cell's first axis.", "surface_stress_N_per_m": {"xx": 1.34, "yy": 0.76, "xy": 0.01}}, "levels_eV": {"the_top's_vacuum_over_the_bottom's": {"r²SCAN+rVV10": 0.0, "r²SCAN": 0.0, "PBEsol": 0.0, "LDA": 0.0}, "about_the_edges": "Against the vacuum beside each face. The film's own edges are its last filled and first empty levels, wherever in the film they lie. The crystal's edges are those of the bulk, placed by the mean potential at the middle layers' cations, so they leave out surface states and confinement.", "the_film's_own_edges": {"r²SCAN+rVV10": {"top": {"ionisation_energy": 8.44, "electron_affinity": 4.72}, "bottom": {"ionisation_energy": 8.44, "electron_affinity": 4.72}, "gap": 3.72}, "one-shot HSE06": {"top": {"ionisation_energy": 9.1, "electron_affinity": 4.27}, "bottom": {"ionisation_energy": 9.1, "electron_affinity": 4.27}, "gap": 4.83}}, "the_crystal's_edges": {"r²SCAN+rVV10": {"top": {"ionisation_energy": 9.0, "electron_affinity": 4.85}, "bottom": {"ionisation_energy": 9.0, "electron_affinity": 4.86}, "gap": 4.14}, "one-shot HSE06": {"top": {"ionisation_energy": 9.73, "electron_affinity": 4.42}, "bottom": {"ionisation_energy": 9.73, "electron_affinity": 4.42}, "gap": 5.31}}, "change_in_the_crystal's_ionisation_energy_from_the_bare_film_as_the_faces'_mean": {"r²SCAN+rVV10": 2.33, "one-shot HSE06": 2.32, "methods_agree_on_the_sign": "yes"}}, "r²SCAN+rVV10_structure": {"about": "Coordinations are Hoppe's effective ones, with their weighted bond lengths. An anion's charge is Bader's, with its hydrogens'. A face's anions are those down to 1.2 Å under its outer layer of cations.", "space_group_within_0.05_A": "P2_1", "its_cut_leaves_two_like_faces": true, "the_crystal": {"coordination": 6.7, "bond_A": 2.143, "bader_charge_e": 2.67, "anions": ["4 O on 3 cations at 2.10 Å, -1.31 e", "4 O on 4 cations at 2.21 Å, -1.36 e"]}, "layers_of_cations_from_the_top": {"coordination": [5.8, 6.7, 6.7, 6.7, 6.7, 6.7, 6.7, 5.8], "bond_A": [2.193, 2.143, 2.144, 2.143, 2.143, 2.144, 2.143, 2.193], "bader_charge_e": [2.6, 2.68, 2.67, 2.68, 2.67, 2.67, 2.68, 2.6]}, "spacings_between_them_A": [1.881, 2.064, 1.987, 1.992, 1.987, 2.063, 1.881], "their_changes_from_the_crystal's_percent": [-5.1, 4.1, 0.2, 0.5, 0.3, 4.1, -5.1], "each_face's_anions_and_any_foreign_ones_inside": {"top": ["1 Cl on 1 cation at 2.38 Å, -0.62 e", "1 Cl on 2 cations at 2.61 Å, -0.67 e", "4 O on 3 cations at 2.10 Å, -1.30 e"], "bottom": ["1 Cl on 1 cation at 2.38 Å, -0.62 e", "1 Cl on 2 cations at 2.61 Å, -0.67 e", "4 O on 3 cations at 2.10 Å, -1.30 e"]}, "cell_A": [[5.234, 0.0, 0.0], [0.0, 6.76, 0.0], [0.0, 0.0, 33.1]], "fractional_positions": {"Cl": "0.0364 0.1926 0.7891; 0.7965 0.7809 0.7533; 0.2968 0.7406 0.2467; 0.5358 0.3286 0.2109", "Zr": "0.9769 0.1175 0.7195; 0.0337 0.5937 0.6991; 0.5428 0.3481 0.6605; 0.4577 0.8723 0.6444; 0.9577 0.6120 0.5974; 0.0392 0.1281 0.5828; 0.5389 0.8724 0.5383; 0.4569 0.3885 0.5219; 0.9568 0.1327 0.4781; 0.0389 0.6489 0.4617; 0.5392 0.3932 0.4171; 0.4577 0.9092 0.4026; 0.9577 0.6491 0.3556; 0.0427 0.1733 0.3394; 0.5337 0.9276 0.3009; 0.4767 0.4039 0.2805", "O": "0.7696 0.3805 0.7109; 0.2436 0.3342 0.7046; 0.1924 0.8873 0.6925; 0.6858 0.0565 0.6774; 0.7547 0.6472 0.6548; 0.2653 0.5828 0.6459; 0.3183 0.1510 0.6270; 0.8267 0.3248 0.6164; 0.7530 0.9052 0.5941; 0.2408 0.8371 0.5869; 0.1733 0.4162 0.5643; 0.6710 0.5833 0.5560; 0.7416 0.1659 0.5337; 0.2552 0.0956 0.5268; 0.3265 0.6775 0.5037; 0.8265 0.8437 0.4963; 0.7551 0.4256 0.4732; 0.2417 0.3553 0.4662; 0.1709 0.9379 0.4439; 0.6733 0.1051 0.4357; 0.7407 0.6842 0.4130; 0.2530 0.6160 0.4058; 0.3265 0.1965 0.3836; 0.8184 0.3703 0.3730; 0.7652 0.9386 0.3540; 0.2546 0.8741 0.3452; 0.1854 0.4648 0.3225; 0.6922 0.6340 0.3075; 0.7434 0.1873 0.2954; 0.2695 0.1407 0.2891"}}, "run_times": ["a crystal's r²SCAN+rVV10 relaxation in VASP, with steps from PET-MAD (12 atoms): 274 s on 16 vCPUs (AMD EPYC).", "a search of the faces with the learned potential PET-MAD, 5 runs (48 to 50 atoms): 121 to 309 s each on 16 vCPUs (AMD EPYC, Intel Xeon).", "a film's r²SCAN+rVV10 relaxation in VASP, with steps from PET-MAD, 2 runs (48 to 50 atoms): 793 to 1,374 s each on 16 vCPUs (AMD EPYC).", "relaxations with the learned potential PET-MAD, 2 runs (48 to 50 atoms): 42 to 46 s each on 8 vCPUs (AMD EPYC, Intel Xeon).", "a film's single points in VASP, in r²SCAN+rVV10, r²SCAN, PBEsol and the LDA, with Bader's charges by critic2, 2 runs (48 to 50 atoms): 662 to 664 s each on 16 vCPUs (AMD EPYC, Intel Xeon).", "a film's one-shot HSE06 single point in VASP, after one in r²SCAN+rVV10, 2 runs (48 to 50 atoms): 820 to 995 s each on 16 vCPUs (AMD EPYC).", "a crystal's single points in VASP, in r²SCAN+rVV10, r²SCAN, PBEsol and the LDA, with Bader's charges by critic2 (12 atoms): 153 s on 8 vCPUs (AMD EPYC).", "a crystal's one-shot HSE06 single point in VASP, after one in r²SCAN+rVV10, 2 runs (12 atoms): 177 to 197 s each on 8 vCPUs (AMD EPYC).", "a crystal's single points in VASP, in r²SCAN+rVV10, r²SCAN, PBEsol and the LDA, with Bader's charges by critic2 (12 atoms): 179 s on 16 vCPUs (AMD EPYC).", "a film's HSE06 single point in VASP, after one in r²SCAN+rVV10 (48 atoms): 4,230 s on 32 vCPUs (Intel Xeon).", "a crystal's HSE06 single point in VASP, after one in r²SCAN+rVV10 (12 atoms): 1,122 s on 16 vCPUs (AMD EPYC).", "a molecule's r²SCAN+rVV10 relaxation in VASP, and its single points in the other functionals, 2 runs (2 to 3 atoms): 239 to 457 s each on 16 vCPUs (AMD EPYC)."]}